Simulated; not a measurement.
{"formula": "ZnIn2Se2S2", "space_group": "C2", "property": "piezoelectric response", "method": {"name": "r²SCAN+rVV10, from the Berry phases and stresses of strained cells, the Born charges and the vibrations at Γ, at 0 K, with the response to a field in r²SCAN", "program": "dft", "known_error": "In our tests of r²SCAN on three crystals like wurtzite, d₃₃ was 2 to 20% from the measured one, and a soft crystal's coefficients, or those whose electrons' and atoms' parts largely cancel, can be much further off."}, "notes": ["The coefficients are the independent ones of one domain, in Voigt's notation, with x along a and y in the plane of a and b. e is for a held strain, and d for a free crystal. Both change sign in the inverted crystal.", "The remaining notes are on the crystal's structure and ground state.", "The gap in r²SCAN+rVV10 is typically 20 to 30% too narrow, by our tests."], "structure": {"cell": {"a": 7.849, "b": 11.291, "c": 5.585, "beta": 134.44}, "sites": [["Zn", "2a", 0, 0, 0], ["In", "2a", 0, 0.503, 0], ["In", "2b", 0, 0.7586, 0.5], ["Se", "4c", 0.2104, 0.1372, 0.477], ["S", "4c", 0.2469, 0.3772, 0.9741]], "relaxed_in": "r²SCAN+rVV10", "starting_structure": "a calculated one from the Open Quantum Materials Database"}, "values": {"largest_longitudinal_e_C_per_m2": 0.33, "largest_longitudinal_d_pC_per_N": 5.4, "largest_shear_d_pC_per_N": 9.6, "size_of_hydrostatic_d_pC_per_N": 0.2, "largest_longitudinal_g_mV_m_per_N": 61.9, "largest_thickness_coupling_k2_percent": 1.5, "largest_shear_thickness_coupling_k2_percent": 2.8, "largest_clamped_film_e31f_C_per_m2": 0.3, "largest_harvesting_figure_GPa": 1.0, "e_C_per_m2": {"e14": -0.05, "e16": -0.25, "e21": -0.32, "e22": -0.03, "e23": 0.26, "e25": -0.03, "e34": 0.18, "e36": -0.07}, "d_pC_per_N": {"d14": -1.7, "d16": -8.9, "d21": -3.9, "d22": -0.8, "d23": 4.8, "d25": -4.0, "d34": 6.1, "d36": -2.7}, "elastic_constants_GPa": {"C11": 90.2, "C12": 33.0, "C13": 11.9, "C22": 55.9, "C23": 29.4, "C33": 69.2, "C44": 28.9, "C55": 10.1, "C66": 27.8, "C15": -0.4, "C25": -0.1, "C35": 1.1, "C46": 0.1}}, "ground_state": {"method": "r²SCAN+rVV10", "program": "dft", "energy_above_hull_meV_per_atom": 20, "magnetic_order": "none"}, "notes_on_the_results": {"notes": ["The longitudinal e is largest in size along (x, y, z) = (0.80, 0.59, 0.09), at −0.33 C/m². Of that, +0.58 comes from the electrons with the atoms held, and −0.91 from the atoms' shifts.", "A plate's most nearly longitudinal thickness vibration has a coupling k² of up to 1.5%, with the plate's normal along (x, y, z) = (0.77, 0.63, 0.13). Along it, the static permittivity with the cell held is 9.6, and the stiffness against stretching is 83 GPa. A shear thickness vibration's k² is up to 2.8%, with the normal along (x, y, z) = (0.99, 0.00, 0.14). Its motion is along (x, y, z) = (0.00, 1.00, 0.00), with an e of 0.26 C/m² in size and a stiffness at zero field of 27.9 GPa. The static permittivity along that normal is 9.3.", "In a film that its substrate holds in the plane, the transverse coefficient e₃₁,f, which is the charge on its faces for a stretch in the plane, is up to 0.30 C/m² in size, with the film's normal along b. With that normal, e₃₁,f is −0.30 C/m² for a stretch along (x, y, z) = (1.00, 0.00, 0.06), against +0.28 for one across that. Of the −0.30, +0.56 comes from the electrons with the atoms held, and −0.86 from the atoms' shifts. The harvesting figure e₃₁,f²/ε is up to 1.0 GPa, with the normal along b, where the film's relative permittivity is 10.0.", "In size, the largest longitudinal d is 5.4 pC/N, along (x, y, z) = (0.79, 0.59, 0.14). The largest voltage coefficient g of a plate with electrodes on its faces, which is d over the free crystal's permittivity, both along its normal, is 61.9 mV m/N, along (x, y, z) = (0.80, 0.58, 0.13). The largest shear coefficient of any cut is 9.6 pC/N in size, with the field along b, and the shear in the plane normal to the field. The hydrostatic coefficient, which is the polarisation that an equal pressure on all sides gives, is 0.2 pC/N in size. For a field along the polar axis, in whichever sense gives the larger result, the least of the three principal strain coefficients is −4.3 pC/N."]}, "run_times": {"this_property": ["r²SCAN+rVV10 finite-difference Γ-point phonons with their ground state (7 atoms, 90 k-points): 71 s on 16 vCPUs (AMD EPYC).", "r²SCAN DFPT permittivity and Born charges with their ground state (7 atoms, 90 k-points, 320-point k-mesh for the density and further k-points of its own for the field's response): 72 s on 16 vCPUs (AMD EPYC).", "r²SCAN+rVV10 single point with Berry-phase polarisation, 5 runs (7 atoms, 6×6×6 k-mesh): 13 to 23 s each on 4 vCPUs (AMD EPYC), summing to 83 s.", "r²SCAN+rVV10 single point with Berry-phase polarisation, 4 runs (7 atoms, 6×6×6 k-mesh): 7 to 15 s each on 16 vCPUs (AMD EPYC), summing to 45 s.", "Together these used 56 vCPU-minutes."]}}